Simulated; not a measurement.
{"formula": "C18H10F4N2O5Zn", "space_group": "P-1", "property": "orbital make-up of the electronic states", "method": {"name": "r²SCAN+rVV10, with Löwdin's projections of the states", "program": "our DFT code", "known_error": "In our tests on 61 crystals, our DFT code and VASP agreed within 0.05 eV on a centre and 1 point on a share nine times in ten, but another choice of orbitals often changes a share by 10 to 60% of itself, and typically moves a centre by 0.1 eV, or by 0.3 for an early metal's d and 0.7 for a metal's p."}, "notes": ["Our DFT code projects the states on free atoms' orbitals, made orthogonal by Löwdin's method, and our own script averages over energy, so counts and shares are approximate.", "A shell's centre is the mean energy of the middle 80% of its filled states, over all its element's atoms, and its marks are the means around their 10% and 90% points. Its count includes its share of the bonds, so a formally empty shell has one too.", "In our tests against measurement (in arXiv:1505.05245 and arXiv:2007.11150), r²SCAN put the d states of Zn and Cd 1.6 to 3.2 eV too high.", "Energies are from the valence-band top, and states are counted down to −12 eV, or −17 for Zn 3d. A shell may have gaps between its marks, so its centre is a mean and needn't be a level. Weight in a distant band can pull a mark far out, and the centre too.", "The shares of the highest filled and the lowest empty state are means over any states that are degenerate with them. Those within 0.3 eV can differ, since a flatter band nearby can outweigh that state.", "The rest of the states lies in shells that aren't named, such as most elements' outer s, or in no orbital, as between the atoms. Most metals' empty p shells aren't projected on, so their neighbours' counts and shares take in part of that weight.", "The remaining notes are on the crystal's structure and ground state.", "In a crystal of molecules, the gap in r²SCAN+rVV10 was typically 35 to 45% narrower than by G₀W₀ in our tests."], "caution": "Some of these results are doubtful; see the notes after them.", "structure": {"cell": {"a": 8.344, "b": 10.401, "c": 10.397, "alpha": 77.42, "beta": 79.96, "gamma": 67.07}, "sites": [["N", "2i", 0.0147, 0.2393, 0.4581], ["N", "2i", 0.1764, 0.3873, 0.2848], ["H", "2i", -0.0162, 0.2125, 0.8351], ["H", "2i", 0.1577, 0.4523, 0.867], ["H", "2i", 0.1527, 0.9153, 0.2633], ["H", "2i", 0.1386, 0.8802, 0.5105], ["H", "2i", 0.1503, 0.3472, 0.6869], ["H", "2i", 0.2381, 0.4596, 0.0897], ["H", "2i", 0.2441, 0.5661, 0.8535], ["H", "2i", 0.3032, 0.4386, 0.5531], ["H", "2i", 0.4241, 0.576, 0.139], ["H", "2i", 0.4579, 0.5647, 0.3769], ["Zn", "2i", 0.0118, 0.2862, 0.256], ["C", "2i", -0.0034, 0.2161, 0.7291], ["C", "2i", 0.083, 0.852, 0.3249], ["C", "2i", 0.0733, 0.8353, 0.4615], ["C", "2i", 0.098, 0.301, 0.5096], ["C", "2i", 0.0894, 0.2923, 0.646], ["C", "2i", 0.1928, 0.3799, 0.4128], ["C", "2i", 0.2028, 0.1936, 0.0342], ["C", "2i", 0.2585, 0.4559, 0.1906], ["C", "2i", 0.2635, 0.7823, 0.8276], ["C", "2i", 0.2708, 0.9747, 0.9351], ["C", "2i", 0.294, 0.4429, 0.4495], ["C", "2i", 0.3041, 0.0956, 0.9369], ["C", "2i", 0.3292, 0.8979, 0.8315], ["C", "2i", 0.3625, 0.5203, 0.2193], ["C", "2i", 0.38, 0.5133, 0.3513], ["C", "2i", 0.416, 0.1308, 0.8319], ["C", "2i", 0.4361, 0.9409, 0.7282], ["C", "2i", 0.4841, 0.0541, 0.729], ["O", "2i", 0.132, 0.3223, -0.0092], ["O", "2i", 0.1709, 0.8081, 0.7343], ["O", "2i", 0.1853, 0.528, 0.8036], ["O", "2i", 0.1873, 0.1386, 0.1549], ["O", "2i", 0.3021, 0.6753, 0.9151], ["F", "2i", 0.164, 0.936, 0.0339], ["F", "2i", 0.4064, 0.9106, 0.3688], ["F", "2i", 0.4627, 0.2409, 0.8283], ["F", "2i", 0.498, 0.8722, 0.6252]], "relaxed_in": "r²SCAN+rVV10", "starting_structure": "a measured one from the Crystallography Open Database"}, "values": {"filled_shells": {"N 2p": {"electrons_per_atom": 3.7, "centre_eV": -4.46, "lower_mark_eV": -9.7, "upper_mark_eV": -1.1}, "H 1s": {"electrons_per_atom": 0.6, "centre_eV": -6.02, "lower_mark_eV": -10.0, "upper_mark_eV": -3.2}, "Zn 3d": {"electrons_per_atom": 10.0, "centre_eV": -4.22, "lower_mark_eV": -5.5, "upper_mark_eV": -2.4}, "C 2p": {"electrons_per_atom": 2.6, "centre_eV": -5.27, "lower_mark_eV": -10.1, "upper_mark_eV": -1.0}, "O 2p": {"electrons_per_atom": 4.8, "centre_eV": -3.23, "lower_mark_eV": -7.2, "upper_mark_eV": -0.6}, "F 2p": {"electrons_per_atom": 5.3, "centre_eV": -6.05, "lower_mark_eV": -9.4, "upper_mark_eV": -3.2}}, "shares_within_0.3_eV_of_the_valence_band_top_percent": {"C 2p": 49, "O 2p": 33, "F 2p": 7, "N 2p": 5, "Zn 3d": 4, "the rest": 2}, "shares_within_0.3_eV_of_the_conduction_band_bottom_percent": {"C 2p": 70, "N 2p": 25, "O 2p": 1, "the rest": 4}, "shares_of_the_highest_filled_state_percent": {"O 2p": 47, "C 2p": 33, "Zn 3d": 6, "N 2p": 5, "F 2p": 5, "the rest": 3}, "shares_of_the_lowest_empty_state_percent": {"C 2p": 67, "N 2p": 28, "the rest": 4}}, "ground_state": {"method": "r²SCAN+rVV10", "program": "our DFT code", "energy_above_hull_meV_per_atom": 294, "magnetic_order": "none"}, "notes_on_the_results": {"notes": ["What a shell has below the lowest energy that is counted, as in the 2s bands of N, O and F, is left out, so its count can be short. That limit may run through a band here, so the marks and centres of H 1s and C 2p may depend on it.", "The remaining notes are on the crystal's structure and ground state.", "The crystal's relaxation moved far from the starting structure.", "Its volume ends 7% smaller than in the measured structure from which it began. The calculation leaves out thermal and zero-point expansion."]}, "run_times": {"this_property": ["Our DFT code, r²SCAN+rVV10 single point with density of states (80 atoms, 36 k-points, 288-point k-mesh for the density of states): 9.0 min on 16 vCPUs (Intel Xeon)."]}}